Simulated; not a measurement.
{"reaction": "MgBr2 + H2O → MgBr(OH) + HBr", "what": "Exchange of Br in magnesium dibromide with H2O, in the gas", "ligands": {"OH": "hydroxo"}, "about": "Each species is calculated as one uncharged molecule in vacuum, in its lowest form found, whatever its form in a real solid, liquid or vapour. Molecules are chosen to fill series, and some have never been made.", "series": ["Exchange of Br in MBr2 with H2O, in the gas", "Exchange of X in MgX2 with H2O, in the gas"], "method": {"program": "The DFT code, in Gaussian basis sets, with all electrons and scalar relativity (X2C).", "structures": "Shapes, conformers and spins were searched with the learned potential OrbMol-v2. The lowest few of each spin were then relaxed in PBE0-D3(BJ), which also gave the harmonic vibrations. That used x2c-TZVPPall on C and H, and the energies' basis on other atoms.", "energies": "Single points on those structures, each with a search for lower electronic states, in x2c-TZVPPall (quadruple zeta from K on) with added diffuse functions, and with no counterpoise correction. Open shells are unrestricted, and so is a singlet where that lowers it. Each species has the spin that is lowest in ωB97M-V, which is the main method. ωB97M(2) is a double hybrid.", "CCSD(T)": "On restricted Hartree–Fock orbitals, in x2c-TZVPPall, plus MP2's change on going to x2c-QZVPPall with added diffuse functions. Hf to Hg instead have cc-pwCVTZ-PP and cc-pwCVQZ-PP, with core potentials. The valence is correlated, with any shells just under it, and the rest is frozen. It isn't extrapolated to a complete basis.", "thermal_terms": "An ideal gas at 1 bar, of rigid rotors with PBE0-D3(BJ)'s unscaled harmonic vibrations. The entropy of modes under about 100 cm⁻¹ is damped by Grimme's formula. Only one conformer counts, so entropies and free energies of floppy molecules are rough. All the methods share these terms, and the spin–orbit shift.", "charges_and_bond_orders": "Intrinsic charges and spin populations come from the DFT code's own form of intrinsic atomic orbitals, and bond orders are Wiberg–Mayer indices in similar orbitals.", "spin_orbit_coupling": "Only degenerate radicals' first-order lowering is counted, from their PBE0 orbitals, or for a free atom from the DFT code's built-in PBE atom."}, "check_against_measurements": "This reaction counts as unchecked, as the check had too few cases like it. On 30 measured exchange enthalpies (nearly all the mean, per ligand, of replacing all of a centre's halides, methyls or hydrides with HF or water), ωB97M-V is off by a mean of 5 kJ/mol (11%), and passes the marks that were set beforehand.", "check_of_the_search": "Of 139 random reactions that were searched again, with 2.5 times the effort and other random starts, 0 of 263 species and 2 of 32 saddles came out over 4 kJ/mol lower. The largest fall in a barrier was 41 kJ/mol (13%). The reaction enthalpies moved by a mean of 0.1 kJ/mol (0.04%). That leaves out 1 whose repeat hadn't ended.", "products_less_reactants": {"enthalpy_at_298_K_kJ_per_mol": {"ωB97M-V": 80.1, "PBE0-D3(BJ)": 87.3, "r²SCAN-D4": 81.3, "ωB97M(2)": 83.4, "CCSD(T)": 76.9}, "agreement": "The 5 values agree on its sign. They span 10 kJ/mol, or 13% of ωB97M-V's.", "its_parts_kJ_per_mol": {"ωB97M-V electronic energy": 92.2, "spin–orbit shift": 0.0, "PBE0-D3(BJ) zero-point energy": -12.5, "heating to 298 K": 0.5}, "PBE0-D3(BJ)_entropy_at_298_K_J_per_mol_K": 16, "ωB97M-V_Gibbs_energy_at_1_bar_kJ_per_mol": {"298 K": 75, "500 K": 71, "700 K": 67}, "D3(BJ)_dispersion's_part_of_PBE0's_value_kJ_per_mol": 1.3}, "barrier": {"path": "One step, in the reactant's spin, in which one molecule of the co-reactant binds to the centre, and passes a hydrogen to the leaving ligand's donor atom. No other mechanism was searched, and one may be faster. Any complex of the two reactants isn't calculated here. Where a Lewis acid meets a base such as NH3 or H2O, the barrier from their complex can be higher by 100 kJ/mol or more.", "no_result": "The search ended on a saddle point, at 61 kJ/mol from the separate reactants in ωB97M-V's enthalpy, but there the moving hydrogen is 4.0 Å from the O that it leaves or joins, with almost no bond to it. So that is the top of a whole molecule's turning or parting, and isn't taken as this step's barrier. The transfer itself may have no saddle, or one that was missed."}, "species": [{"species": "MgBr2", "name": "magnesium dibromide", "formula": "Br2Mg", "spin": "singlet", "starts_relaxed": {"by the learned potential": 8, "by DFT, until clearly higher": 3}, "in_PBE0-D3(BJ)": {"bonds_to_the_centre": [{"ligand": "Br", "count": 2, "distances_Å": {"Mg–Br": 2.314}, "bond_order": 0.43, "relaxed_force_constant_N_per_m": 178, "ligand's_intrinsic_charge_e": -0.77}], "angles_degrees": {"Br–Mg–Br": [180]}, "centre's_charge_e": {"intrinsic": 1.53, "Bader": 1.66}, "dipole_moment_D": 0.0, "highest_filled_level_eV": -8.43, "orbital_gap_eV": 6.54, "zero_point_energy_kJ_per_mol": 5.4, "entropy_at_298_K_J_per_mol_K": 292, "strongest_harmonic_infrared_bands_[cm⁻¹,km/mol]": [[527, 135]], "atoms_Å": "Mg 0.000 0.000 0.000; Br -1.940 0.493 1.162; Br 1.940 -0.493 -1.162"}}, {"species": "H2O", "name": "water", "formula": "H2O", "smiles": "O", "spin": "singlet"}, {"species": "MgBr(OH)", "name": "bromo(hydroxo)magnesium", "formula": "HBrMgO", "spin": "singlet", "starts_relaxed": {"by the learned potential": 24, "by DFT, until clearly higher": 3}, "in_PBE0-D3(BJ)": {"bonds_to_the_centre": [{"ligand": "Br", "count": 1, "distances_Å": {"Mg–Br": 2.321}, "bond_order": 0.44, "relaxed_force_constant_N_per_m": 174, "ligand's_intrinsic_charge_e": -0.77}, {"ligand": "OH", "count": 1, "distances_Å": {"Mg–O": 1.763}, "bond_order": 0.32, "relaxed_force_constant_N_per_m": 184, "ligand's_intrinsic_charge_e": -0.88}], "angles_degrees": {"Br–Mg–O": [177]}, "centre's_charge_e": {"intrinsic": 1.65, "Bader": 1.72}, "dipole_moment_D": 1.78, "highest_filled_level_eV": -8.2, "orbital_gap_eV": 6.67, "zero_point_energy_kJ_per_mol": 33.7, "entropy_at_298_K_J_per_mol_K": 298, "strongest_harmonic_infrared_bands_[cm⁻¹,km/mol]": [[129, 61], [165, 119], [320, 17], [820, 160], [4074, 96]], "atoms_Å": "Mg 0.000 0.000 0.000; Br -0.823 -0.702 -2.053; O 0.699 0.492 1.542; H 0.663 0.942 2.375"}}, {"species": "HBr", "name": "hydrogen bromide", "formula": "HBr", "smiles": "Br", "spin": "singlet"}], "run_times": ["search over shapes, conformers and spins, with the learned potential OrbMol-v2, 4 runs (2 to 4 atoms): 10 to 24 s each on 4 vCPUs (AMD EPYC).", "PBE0-D3(BJ) relaxations and vibrations, in the DFT code, 4 runs (2 to 4 atoms): 6 to 96 s each on 4 vCPUs (AMD EPYC).", "single points in four functionals, with PBE0's charges and bond orders, in the DFT code, 5 runs (2 to 6 atoms): 10 to 76 s each on 4 vCPUs (AMD EPYC).", "CCSD(T) in a triple-zeta basis, and MP2 in a quadruple-zeta one, in the DFT code, 3 runs (3 to 6 atoms): 10 to 44 s each on 8 vCPUs (AMD EPYC).", "CCSD(T) in a triple-zeta basis, and MP2 in a quadruple-zeta one, in the DFT code, 2 runs (2 to 3 atoms): 3 s each on 4 vCPUs (AMD EPYC).", "search for the saddle point, with the learned potential OrbMol-v2 (6 atoms): 54 s on 4 vCPUs (AMD EPYC).", "PBE0-D3(BJ) saddle search and vibrations, in the DFT code (6 atoms): 399 s on 4 vCPUs (AMD EPYC)."]}